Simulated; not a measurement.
{"formula": "MgHg2CdTe4", "space_group": "I-42m", "property": "orbital make-up of the electronic states", "method": {"name": "r²SCAN+rVV10, with Löwdin's projections of the states", "program": "our DFT code", "known_error": "In our tests on 61 crystals, our DFT code and VASP agreed within 0.05 eV on a centre and 1 point on a share nine times in ten, but another choice of orbitals often changes a share by 10 to 60% of itself, and typically moves a centre by 0.1 eV, or by 0.3 for an early metal's d and 0.7 for a metal's p."}, "notes": ["Our DFT code projects the states on free atoms' orbitals, made orthogonal by Löwdin's method, and our own script averages over energy, so counts and shares are approximate.", "A shell's centre is the mean energy of the middle 80% of its filled states, over all its element's atoms, and its marks are the means around their 10% and 90% points. Its count includes its share of the bonds, so a formally empty shell has one too.", "In our tests against measurement (in arXiv:1505.05245 and arXiv:2007.11150), r²SCAN put the d states of Zn and Cd 1.6 to 3.2 eV too high.", "Energies are from the valence-band top, and states are counted down to −17 eV. A shell may have gaps between its marks, so its centre is a mean and needn't be a level. Weight in a distant band can pull a mark far out, and the centre too.", "The shares of the highest filled and the lowest empty state are means over any states that are degenerate with them. Those within 0.3 eV can differ, since a flatter band nearby can outweigh that state.", "These states are calculated without spin–orbit coupling, which would split Hg 5d and Te 5p, and could mix or swap the make-up of the band edges.", "The remaining notes are on the crystal's structure and ground state.", "The ground state's two gaps alone don't show whether spin–orbit coupling has inverted the bands.", "Without spin–orbit coupling, a narrow gap in r²SCAN+rVV10 of a compound of Sb, Te, Hg or Tl can be too wide as well as too narrow.", "With spin–orbit coupling a gap in r²SCAN+rVV10 is usually too narrow, unless the bands are inverted, so it needn't be nearer the real one than the gap without."], "caution": "Some of these results are doubtful; see the notes after them.", "structure": {"cell": {"a": 6.514, "c": 12.956}, "sites": [["Mg", "2a", 0, 0, 0], ["Hg", "4d", 0, 0.5, 0.25], ["Cd", "2b", 0, 0, 0.5], ["Te", "8i", 0.2474, 0.2474, 0.123]], "relaxed_in": "r²SCAN+rVV10", "starting_structure": "a calculated one from the Alexandria database"}, "values": {"filled_shells": {"Hg 5d": {"electrons_per_atom": 10.0, "centre_eV": -6.67, "lower_mark_eV": -6.9, "upper_mark_eV": -6.0}, "Cd 4d": {"electrons_per_atom": 10.0, "centre_eV": -8.36, "lower_mark_eV": -8.5, "upper_mark_eV": -8.3}, "Te 5s": {"electrons_per_atom": 1.9, "centre_eV": -10.93, "lower_mark_eV": -11.3, "upper_mark_eV": -7.7}, "Te 5p": {"electrons_per_atom": 5.0, "centre_eV": -2.05, "lower_mark_eV": -4.9, "upper_mark_eV": -0.7}}, "shares_within_0.3_eV_of_the_valence_band_top_percent": {"Te 5p": 90, "Hg 5d": 5, "Cd 4d": 1, "the rest": 3}, "shares_within_0.3_eV_of_the_conduction_band_bottom_percent": {"Te 5p": 21, "Te 5s": 21, "Hg 5d": 1, "the rest": 57}, "shares_of_the_highest_filled_state_percent": {"Te 5p": 91, "Hg 5d": 6, "Cd 4d": 1, "the rest": 2}, "shares_of_the_lowest_empty_state_percent": {"Te 5s": 25, "Te 5p": 10, "the rest": 65}}, "ground_state": {"method": "r²SCAN+rVV10", "program": "our DFT code", "energy_above_hull_meV_per_atom": 11, "magnetic_order": "none"}, "notes_on_the_results": {"notes": ["At the conduction-band bottom the band is so light that few k-points lie near it, so the shares within 0.3 eV of it may be off by 10 points.", "The rest of the states lies in shells that aren't named, such as most elements' outer s, or in no orbital, as between the atoms. At the conduction-band bottom it is so large that the named shells are a poor description. Most metals' empty p shells aren't projected on, so their neighbours' counts and shares take in part of that weight."]}, "run_times": {"this_property": ["Our DFT code, r²SCAN+rVV10 single point with density of states (8 atoms, 5×5×5 k-mesh, 10×10×10 k-mesh for the density of states): 23 s on 16 vCPUs (Intel Xeon)."]}}